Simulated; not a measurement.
{"formula": "Mn3AgN", "space_group": "Pm-3m", "property": "plasma frequency and Fermi velocity", "method": {"name": "r²SCAN", "program": "The DFT code and BoltzTraP2 26.3.1", "known_error": "In our tests on 28 metals, its plasma frequencies missed the measured ones by 13% in the median and were mostly too high, most of all in the magnets Fe and FeSn, at 1.7 and 2.6 times the measured."}, "notes": ["BoltzTraP2 interpolated the bands from 140 irreducible k-points. The sums over the Fermi surface are at 300 K, without spin–orbit coupling. The plasma frequency is Drude's, unscreened. All electrons are taken to have one mean free path λ, which isn't calculated. Correlations that make electrons heavier are left out.", "These are the figures of the magnetic order that is given, and can change much with that order.", "The remaining notes are on the crystal's structure and ground state.", "r²SCAN can give a metal moments that are too large, or that the real one lacks, and can choose the wrong order.", "r²SCAN's large moments on Mn made several metals' volumes over 5% too large in our tests."], "structure": {"cell": {"a": 4.024}, "sites": [["Mn", "3c", 0, 0.5, 0.5], ["Ag", "1a", 0, 0, 0], ["N", "1b", 0.5, 0.5, 0.5]], "relaxed_in": "r²SCAN", "starting_structure": "a measured one from the Crystallography Open Database"}, "values": {"plasma_frequency_eV": 2.71, "rms_fermi_velocity_1e5_m_per_s": 3.83, "resistivity_times_mean_free_path_1e-16_ohm_m2": 29.3, "spin_polarisation_of_current_percent": 55}, "ground_state": {"method": "r²SCAN", "program": "dft", "energy_above_hull_meV_per_atom": 0, "magnetic_order": "ferromagnetic"}, "notes_on_the_results": {"notes": ["The mean plasma frequency is 2.39 eV for the majority spin and 1.28 eV for the minority spin, which add in squares. In these sums the two spins have 0.10 and 0.15 states per eV and atom, with root-mean-square velocities of 5.32 and 2.34 × 10⁵ m/s. With one relaxation time, the current's spin polarisation is 55%, in favour of the majority spin."]}, "run_times": {"this_property": ["r²SCAN single point with band energies, 2 runs (5 atoms, 12×12×12 k-mesh, spin-polarised): 11 s (bands at 55 k-points) and 15 s (bands at 140 k-points) on 4 vCPUs (AMD EPYC).", "r²SCAN single point with band energies (5 atoms, 12×12×12 k-mesh, bands at 320 k-points, spin-polarised): 10 s on 16 vCPUs (AMD EPYC).", "BoltzTraP2, band interpolation and Boltzmann transport, 2 runs (5 atoms, 8 bands): 9 s (55 irreducible k-points) and 9 s (140 irreducible k-points) on 4 vCPUs (AMD EPYC).", "Together these used 5.6 vCPU-minutes."]}}